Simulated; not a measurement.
{"formula": "C11H15N5O2", "space_group": "P-1", "property": "spin–orbit splittings at the band edges", "method": {"name": "r²SCAN with spin–orbit coupling", "program": "dft", "known_error": "In our tests on 11 semiconductors with no atom heavier than tellurium, r²SCAN's split-off energies were typically 5% under the measured ones (in Carrier and Wei, arXiv:cond-mat/0403409), while its gaps are usually too narrow, and its spin splittings have had only one test against measurement (Sakano et al., arXiv:1205.3005)."}, "notes": ["The bands, and so the gap, were made self-consistent with spin–orbit coupling, with no atom moved.", "The crystal has an inversion, which with time reversal keeps every level twofold, so no band's spins are split.", "Coordinates of k are in the reciprocal axes of the conventional cell.", "The remaining notes are on the crystal's structure and ground state.", "In a crystal of molecules, the gap in r²SCAN+rVV10 was typically 35 to 45% narrower than by G₀W₀ in our tests."], "structure": {"cell": {"a": 7.024, "b": 9.157, "c": 9.133, "alpha": 102.24, "beta": 91.53, "gamma": 101.29}, "sites": [["C", "2i", 0.0138, 0.2206, 0.1051], ["C", "2i", 0.1486, 0.7449, 0.4391], ["C", "2i", 0.1433, 0.1505, 0.1731], ["C", "2i", 0.1758, 0.172, 0.8887], ["C", "2i", 0.2189, 0.6558, 0.3006], ["C", "2i", 0.2606, 0.6453, 0.882], ["C", "2i", 0.2824, 0.0947, 0.0848], ["C", "2i", 0.3164, 0.0584, 0.312], ["C", "2i", 0.3729, 0.5766, 0.7544], ["C", "2i", 0.3799, 0.5769, 0.3378], ["C", "2i", 0.4762, 0.5071, 0.2002], ["H", "2i", 0.0789, 0.2006, 0.4656], ["H", "2i", 0.0956, 0.5754, 0.2345], ["H", "2i", 0.1601, 0.7567, 0.7231], ["H", "2i", 0.1845, 0.1816, 0.7725], ["H", "2i", 0.1779, 0.5567, 0.9325], ["H", "2i", 0.2715, 0.7374, 0.2312], ["H", "2i", 0.2683, 0.4974, 0.6689], ["H", "2i", 0.3593, 0.725, 0.9718], ["H", "2i", 0.3197, 0.4873, 0.3967], ["H", "2i", 0.3772, 0.0251, 0.4065], ["H", "2i", 0.3662, 0.4291, 0.1176], ["H", "2i", 0.4445, 0.6673, 0.7011], ["H", "2i", 0.4553, 0.4026, 0.8547], ["H", "2i", 0.4905, 0.6591, 0.4166], ["H", "2i", 0.4899, 0.0147, 0.8545], ["O", "2i", 0.0405, 0.2622, 0.5653], ["O", "2i", 0.2588, 0.8185, 0.5478], ["N", "2i", 0.0368, 0.2315, 0.9612], ["N", "2i", 0.1263, 0.7231, 0.8204], ["N", "2i", 0.167, 0.1265, 0.3159], ["N", "2i", 0.3039, 0.1015, 0.9406], ["N", "2i", 0.3912, 0.036, 0.1755]], "relaxed_in": "r²SCAN+rVV10", "starting_structure": "a measured one from the Crystallography Open Database"}, "values": {"r²SCAN_gap_without_the_coupling_eV": 3.59, "r²SCAN_gap_with_the_coupling_eV": 3.6, "valence_top_at": "zone-boundary point k = (0.5, 0, −0.5)", "conduction_bottom_at": "near k = (0.33, −0.33, 0.42)", "valence_spin_splitting_meV": 0, "valence_spin_splitting_coefficient_α_eV_Å": 0, "conduction_spin_splitting_meV": 0, "conduction_spin_splitting_coefficient_α_eV_Å": 0}, "ground_state": {"method": "r²SCAN+rVV10", "program": "dft", "energy_above_hull_meV_per_atom": 142, "magnetic_order": "none"}, "notes_on_the_results": {"notes": ["Without the coupling, neither edge is a threefold level that lies clear of the other bands, so no split-off energy is given.", "The remaining notes are on the crystal's structure and ground state.", "Its volume ends 6% smaller than in the measured structure from which it began. The calculation leaves out thermal and zero-point expansion."]}, "run_times": {"this_property": ["r²SCAN single point, 2 runs (66 atoms): 7 s (18 k-points) and 42 s (72 k-points) on 16 vCPUs.", "r²SCAN single point with band energies, 2 runs (66 atoms, 18 k-points): 32 s (bands at 59 k-points) and 37 s (bands at 77 k-points) on 16 vCPUs (Intel Xeon).", "r²SCAN+SOC single point with band energies (66 atoms, 18 k-points, with a search for the band edges over many further k-points): 47 s on 16 vCPUs (Intel Xeon).", "Together these used 44 vCPU-minutes."]}}